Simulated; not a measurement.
{"formula": "SrMgPdGe2", "space_group": "I-4m2", "property": "plasma frequency and Fermi velocity", "method": {"name": "r²SCAN", "program": "The DFT code and BoltzTraP2 26.3.1", "known_error": "In our tests on 28 metals, its plasma frequencies missed the measured ones by 13% in the median and were mostly too high, most of all in the magnets Fe and FeSn, at 1.7 and 2.6 times the measured."}, "notes": ["BoltzTraP2 interpolated the bands from 180 irreducible k-points. The sums over the Fermi surface are at 300 K, without spin–orbit coupling. The plasma frequency is Drude's, unscreened. All electrons are taken to have one mean free path λ, which isn't calculated. Correlations that make electrons heavier are left out."], "structure": {"cell": {"a": 4.317, "c": 11.159}, "sites": [["Sr", "2a", 0, 0, 0], ["Mg", "2c", 0, 0.5, 0.25], ["Pd", "2d", 0, 0.5, 0.75], ["Ge", "4e", 0, 0, 0.3876]], "relaxed_in": "r²SCAN", "starting_structure": "a calculated one from the Alexandria database"}, "values": {"plasma_frequency_eV": 4.36, "rms_fermi_velocity_1e5_m_per_s": 7.11, "resistivity_times_mean_free_path_1e-16_ohm_m2": 19.1, "lowest_plasma_frequency_eV": 4.17, "highest_plasma_frequency_eV": 4.46, "resistivity_times_mean_free_path_along_best_axis_1e-16_ohm_m2": 18.7, "resistivity_times_mean_free_path_along_worst_axis_1e-16_ohm_m2": 20.0}, "ground_state": {"method": "r²SCAN", "program": "dft", "energy_above_hull_meV_per_atom": 14, "magnetic_order": "none"}, "notes_on_the_results": {"notes": ["The plasma frequency is 4.46 eV in the ab plane and 4.17 along c, with a root mean square of 4.36. On their own k-mesh, these sums have 0.30 states per eV and atom at the Fermi level.", "The resistivity times λ is 18.7 × 10⁻¹⁶ Ω m² in the ab plane and 20.0 along c, with a harmonic mean of 19.1."]}, "run_times": {"this_property": ["r²SCAN single point with band energies, 3 runs (5 atoms, 512 k-points): from 13 s (bands at 89 k-points) to 25 s (bands at 320 k-points) on 4 vCPUs (AMD EPYC), summing to 57 s.", "BoltzTraP2, band interpolation and Boltzmann transport, 2 runs (5 atoms, 3 bands): 8 s (89 irreducible k-points) and 9 s (180 irreducible k-points) on 4 vCPUs.", "Together these used 4.9 vCPU-minutes."]}}